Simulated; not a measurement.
{"formula": "Ag2BeGeSe4", "space_group": "I-4", "property": "point defect", "of": {"defect": "Ho on Ag's site", "site": ["Ag", "2c", 0, 0.5, 0.25]}, "method": {"name": "HSE06 supercell at one k-point, with the atoms held where r²SCAN left them after a search in PBEsol, and corrected for its size, with the 4f electrons of Ho held in the core, as many as Ho³⁺ has", "program": "VASP 6.6.1, with our DFT code for the band gap and the permittivities, our DFT code for the step to the valence-band top, and pydefect 0.10.1 for the correction", "known_error": "This sort of defect wasn't checked systematically, but donors' levels deeper than 0.1 eV were 0.3 eV from measured ones on average, and anion vacancies' 0.5 eV; any level at which the 4f shell of Ho gains or loses an electron is missing, and so is any charge that needs one. Any check of this hybrid's levels against measurement, here or in the notes, used r²SCAN's step from the supercell's highest filled level to the valence-band top. None was repeated with the hybrid's own step, which is used here. That step is calculated in our DFT code, and is taken to be the same in VASP."}, "notes": ["Only the nearest neighbours are listed, so longer bonds may be left out.", "The remaining notes are on the crystal's structure and ground state.", "r²SCAN puts Cu's and Ag's filled d levels too high, so such a compound's gap is typically 0.6 to 1.1 eV too narrow, and can close."], "caution": "Some of these results are doubtful; see the notes after them.", "values": {"host_band_gap_eV": 1.69, "stable_charges": [2, 1, 0], "further_charges_may_be_stable": true, "transition_levels": [{"charges": "+2/+1", "above_valence_band_eV": 1.11, "below_conduction_band_eV": 0.58}, {"charges": "+1/0", "above_valence_band_eV": 1.19, "below_conduction_band_eV": 0.5}]}, "structure": {"cell": {"a": 5.937, "c": 10.444}, "sites": [["Ag", "2a", 0, 0, 0], ["Ag", "2c", 0, 0.5, 0.25], ["Be", "2b", 0, 0, 0.5], ["Ge", "2d", 0, 0.5, 0.75], ["Se", "8g", 0.2022, 0.2414, 0.6183]], "relaxed_in": "r²SCAN", "starting_structure": "a calculated one from the Alexandria database"}, "ground_state": {"method": "r²SCAN", "program": "our DFT code", "energy_above_hull_meV_per_atom": 8, "magnetic_order": "none"}, "notes_on_the_results": {"notes": ["Charges from +2 to 0 were calculated, in a supercell of 48 atoms whose images lie 10.7 Å apart. There, at one mean-value k-point, away from Γ, VASP relaxed ten defect structures with PBEsol, and then, with r²SCAN, the best at each charge that the defect held. A relaxation stops, often at its first step in the second functional, once it is predicted to gain under 4 meV more in the first or 8 meV in the second, and that gain is counted. One that runs out of steps may have up to 50 meV left. The size correction (after Kumagai and Oba) uses a static permittivity of 10.4 to 10.8 by axis. Of two sites it is on the one that is lowest at a charge of +2, by 0.11 eV in PBEsol. Its other charges were started only there, and on another site its levels may differ.", "VASP then ran HSE06 on three of the defect's structures and on the perfect cell, with the atoms held. Those are the states that were stable in r²SCAN or might become so, and the hybrid hasn't tested any other charge. The valence-band top is the perfect cell's highest level, moved by HSE06's own step from its k-point to the true top, and the gap of 1.7 eV is HSE06's by our DFT code. The step from the perfect cell's highest filled level to the valence-band top is 0.22 eV, by two HSE06 runs in our DFT code on r²SCAN's structures: the perfect supercell at its one k-point, and the crystal's own cell on a k-mesh. Having only one k-point shifts that level, usually downwards through the exact exchange, and counting the step from it cancels that error.", "As the Fermi level rises through the gap, the defect's charge goes from +2 to +1, then 0. (+2/+1) lies 1.11 eV above the valence-band top and 0.58 eV below the conduction-band bottom. (+1/0) lies 1.19 eV above the valence-band top and 0.50 eV below the conduction-band bottom. No negative state was found to be stable in the gap.", "Counting from the valence-band top, the study from r²SCAN's energies, in the same gap, has (+2/+1) at 1.03 eV; (+1/0) at 1.13 eV.", "At a charge of +2, it has 4 Se at 2.75 Å, where Ag had 4 Se at 2.66 Å. At a charge of +1, with one unpaired electron and 75% of the atoms' spin on one Ge, three Se and one Ho, it has 6 Se at 2.74 to 3.01 Å, where Ag had 4 Se at 2.66 Å, and lies 1.1 Å off the site. At a charge of 0, it has 4 Se at 2.62 to 2.82 Å, where Ag had 4 Se at 2.66 Å, and lies 0.9 Å off the site, and one Se atom has moved 0.8 Å towards the defect's site.", "The 4f electrons of Ho are held in the core, so any band edge, level or trapping that they would bring is left out. No run was made at a negative charge, since the search stops where PBEsol shows no level of the defect's own for more electrons, so such a state isn't ruled out.", "The charge +1 is stable by only 0.04 eV, which is within this method's error, so it may not be stable at all."]}, "run_times": {"this_property": ["Our DFT code, r²SCAN single point (8 atoms, 4×4×4 k-mesh): 5 s on 4 vCPUs (AMD EPYC 9R45).", "Our DFT code, HSE06 single point with band energies (8 atoms, 75 k-points, bands at 3 k-points): 54 s on 16 vCPUs (AMD EPYC).", "Our DFT code, r²SCAN single point with band energies (8 atoms, 5×5×5 k-mesh, bands at 4 k-points): 14 s on 4 vCPUs (AMD EPYC).", "Our DFT code, r²SCAN DFPT Γ-point phonons, permittivity and Born charges with their ground state (8 atoms, 128 k-points, 432-point k-mesh for the density and further k-points of its own for the field's response): 1.7 min on 16 vCPUs (Intel Xeon).", "pydefect, finite-size charge corrections, 12 runs: 2 to 4 s each on 4 vCPUs, summing to 27 s.", "Our DFT code, HSE06 single point of the perfect supercell for the step to the valence-band top (48 atoms, 1 k-point): 12 s on 16 vCPUs (Intel Xeon).", "Our DFT code, HSE06 single point with band edges for the step to the valence-band top (8 atoms, 125 k-points): 14 s on 16 vCPUs (Intel Xeon).", "Its runs, timed or not, include those on the perfect crystal, and the semilocal search for the defect's structures."]}}